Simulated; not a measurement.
{"formula": "Be3Mn4Si3O12S", "space_group": "P-43n", "property": "a first look at the mean thermal expansion and, from orthorhombic up, each axis's", "method": {"name": "quasi-harmonic phonons in a learned potential, starting from the crystal as relaxed in r²SCAN+U (U = 1.7 eV on Mn)", "program": "the learned potential PET-OMat", "settings": {"potential": "PET-OMat"}, "run_in": "PET-OMat", "by_quantity": ["bulk modulus: PET-OMat, Reuss's bound at 300 K, on a structure that the potential relaxed and DFT didn't", "Grüneisen parameter, linear thermal expansion: PET-OMat, quasi-harmonic to first order, on a structure that the potential relaxed and DFT didn't, at 300 K", "heat capacity: PET-OMat, quasi-harmonic to first order, at constant pressure, on a structure that the potential relaxed and DFT didn't, at 300 K", "mean linear thermal expansion: PET-OMat, quasi-harmonic to first order, on a structure that the potential relaxed and DFT didn't"], "in_general": "The potential, not DFT, relaxes the crystal, whose phonons are calculated with it pulled and pushed. Grüneisen's relation gives the expansion, at the volume of 0 K. A potential's phonons can change erratically with strain. Which axis expands most is often wrong. The potential gives the forces and stresses. Our own scripts relax the crystal and take its compliance and force constants by finite differences, phonopy interpolates those, and the scripts sum over the modes.", "caveats": ["This first-order formula was chosen here over the full quasi-harmonic one because it matched measured expansions better, and this crystal may have been among those compared."]}, "values": {"mean_linear_thermal_expansion_at_300_K_by_a_learned_potential_in_10⁻⁶/K": 4.1, "mean_linear_thermal_expansion_from_300_to_1000_K_by_a_learned_potential_in_10⁻⁶/K": 5.9, "mean_Grüneisen_parameter_at_300_K_by_a_learned_potential": 0.61, "thermal_pressure_coefficient_at_300_K_by_a_learned_potential_in_MPa/K": 1.32, "Reuss_bulk_modulus_at_300_K_by_a_learned_potential_in_GPa": "107.0 (and 110.8 at 0 K without vibrations)", "heat_capacity_at_constant_pressure_at_300_K_by_a_learned_potential_in_J/(K·mol_of_atoms)": 16.8, "thermal_expansion_along_a_at_300_K_by_a_learned_potential_in_10⁻⁶/K": 4.1, "thermal_expansion_along_b_at_300_K_by_a_learned_potential_in_10⁻⁶/K": 4.1, "thermal_expansion_along_c_at_300_K_by_a_learned_potential_in_10⁻⁶/K": 4.1}, "structure": {"cell": {"a": 8.296}, "sites": [["Be", "6c", 0.25, 0.5, 0], ["Mn", "8e", 0.171, 0.171, 0.171], ["Si", "6d", 0.25, 0, 0.5], ["O", "24i", 0.0828, 0.3589, 0.6414], ["S", "2a", 0, 0, 0]], "relaxed_in": "r²SCAN+U (U = 1.7 eV on Mn)", "starting_structure": "a calculated one from the Materials Project"}, "notes_on_the_results": {"notes": ["Thermal expansion, quasi-harmonic to first order, in the learned potential PET-OMat, which learned PBE. The potential itself relaxed the crystal, to 12.84 Å³ per atom, and every value here is for that structure, which DFT didn't relax. The phonons are on a dense mesh, with the crystal pulled and pushed a little. It leaves out electrons, spins, defects, melting and other changes of phase, and any anharmonicity beyond the modes' shift with strain. PET-OMat learned the oxides and fluorides of Mn with a Hubbard U. PET-OMat takes no spins as input, and learned mostly from parallel ones.", "At 300 K the mean linear coefficient is 4.1 × 10⁻⁶/K. The mean coefficient is 0.6 at 100 K, 2.6 at 200 K, 5.0 at 400 K, 5.6 at 500 K, 6.3 at 700 K, 6.7 at 1000 K and 6.9 at 1300 K, and averages 5.9 from 300 to 1000 K. The modes and the stiffness are kept as at 0 K, so a real crystal's coefficient usually rises further when hot.", "At 300 K the coefficient is the mean Grüneisen parameter, 0.61, times the heat capacity, 2.15 J/(K cm³), over three times the bulk modulus, 107.6 GPa by Reuss's bound, all at the volume that zero-point motion gives at 0 K. The first two multiply to the thermal pressure coefficient, by which the pressure rises at fixed volume: 1.32 MPa/K.", "The lowest third of the modes, at 162 cm⁻¹ on average and with 43% of their kinetic energy on Mn, have a Grüneisen parameter of 0.17, and add 0.5 × 10⁻⁶/K to the mean coefficient. For the middle third (407 cm⁻¹, 65% on O) those are 0.97 and 2.4, and for the highest (801 cm⁻¹, 52% on O) 1.05 and 1.2.", "Zero-point motion changes the static crystal's volume by +0.87%, and warming to 300 K by a further +0.15%. That takes the bulk modulus from the static crystal's 110.8 GPa to 107.0. The heat capacity at 300 K is 16.8 J/(K·mol of atoms) at constant volume, and 16.8 at constant pressure."]}, "run_times": {"this_calculation": ["The learned potential PET-OMat, relaxation (46 atoms): 12 s on 4 vCPUs (Intel Xeon).", "The learned potential PET-OMat, relaxation, and quasi-harmonic phonons in supercells (46-atom unit cell): 2.5 min on 16 vCPUs (Intel Xeon).", "Together these used 41 vCPU-minutes."]}}